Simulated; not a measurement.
{"material": "Y on 3C-SiC(110)", "family": "contacts to silicon carbide", "design": {"semiconductor": "3C-SiC", "face": "(110)", "contact": "Y"}, "name": "Y on 3C-SiC(110)", "semiconductor": "3C-SiC", "semiconductor_face": "(110)", "contact": "Y", "contact_structure": "hcp", "contact_space_group": "P6_3/mmc", "spin": "none, so any magnetic order is left out", "terminating_element": null, "segregated_element": null, "method": "Periodic cells of alternating semiconductor and contact, each with two interfaces and its own orientation of the contact, which takes the strain. The learned potential PET-MAD chose each cell's endings and arrangement. Our DFT code then relaxed all but the semiconductor's middle in r²SCAN (PAW, 480 eV). A barrier joins r²SCAN's Fermi level to the bulk's HSE06 band edges through the electrostatic potential in that middle, with spin–orbit coupling in the valence edge. It and the interface energy are means of the cell's two interfaces. The interface energy is against the bulk semiconductor and the strained contact, whose strain energy is the learned potential's, at the chemical potentials given, which are in the middle of any range that is left free, and against the pure element for any added atoms. That with no reservoir has each cell at the potentials that favour it least, of those that the two crystals allow. A relaxation has settled once its forces are under 0.12 eV/Å and the next step promises under 0.03 eV, or once they are under 0.35 eV/Å and two steps have gained under 0.03 eV.", "check_against_measurements": {"summary": "This method failed its comparison with measurements on such contacts. Against 8 published barriers of cleanly laid or reacted contacts on bare 6H-SiC, it was 0.39 eV off (root mean square), and 0.18 eV too high on average. Seven more, on oxygen-covered 3C-SiC, were 0.71 eV too low. Over all 15, the difference between two contacts was 0.51 eV off, which is worse than the 0.41 eV of predicting none, and had the right sign in only 12 of 23 pairs that differ by 0.2 eV or more. Most compounds, and interface energies, are unchecked. The calculated gaps are 0.11 to 0.14 eV under the measured ones in Hara's thesis (Kyoto University). So these values are this method's, and aren't known to be a real contact's.", "properties": {}}, "notes": ["every interface is clean and at 0 K; the search lets the outer 3 to 4 Å of each crystal mix, which for a reactive metal can take up most or all of the contact, as that may be only 11 Å thick", "the search is short and can miss the lowest arrangement, and the barriers have no image lowering or band bending", "the k-mesh is shifted to leave out the zone's centre, so states at a band's very edge aren't sampled; a negative barrier means that the Fermi level lies in the band, and its size is rough", "VASP supplied the band edges' small steps from the k-mesh to the true extrema, and the spin–orbit shift"], "electron_barrier_eV": 0.63, "hole_barrier_eV": 1.59, "hse06_band_gap_eV": 2.22, "interface_energy_J_per_m2": 0.8, "interface_energy_with_no_reservoir_J_per_m2": 0.8, "values_are": "means over the cells", "cells_without_a_result": 0, "barrier_standard_error_eV": 0.22, "barrier_standard_error_is": "from these cells' scatter", "chemical_potentials_against_the_elements_eV": {"Si": -0.36, "C": -0.36, "Y": 0.0}, "cells": [{"contact_face": "(10-10)", "contact_strains_percent": [2.4, -6.4], "area_angstrom2": 40.2, "formula": "C35Si35Y20", "electron_barrier_eV": 0.41, "hole_barrier_eV": 1.81, "interface_energy_J_per_m2": 0.73, "k_mesh": [6, 4, 1], "largest_force_eV_per_angstrom": 0.055, "relaxation_settled": true, "thickest_mixed_layer_angstrom": 0.8, "contact_atoms": 20, "contact_atoms_over_3.6_angstrom_from_the_semiconductors": 11, "structure_from_the_learned_potential": {"lattice_angstrom": [[3.079, 4.354, 0.0], [-6.157, 4.354, 0.0], [1.568, -0.267, 33.913]], "species": ["Y", "Y", "Y", "Y", "Y", "Y", "Si", "C", "C", "Si", "Si", "Si", "C", "C", "Si", "C", "Si", "Si", "C", "Si", "C", "Si", "C", "Si", "C", "Si", "C", "Si", "C", "Si", "C", "Si", "C", "Si", "C", "Si", "C", "Si", "C", "Si", "C", "Si", "C", "Si", "C", "Si", "C", "Si", "C", "Si", "C", "Si", "C", "Si", "C", "Si", "C", "Si", "C", "Si", "C", "Si", "C", "Si", "C", "C", "Si", "Si", "C", "Si", "C", "Si", "C", "Si", "C", "Y", "Y", "C", "Y", "Y", "Y", "Y", "Y", "Y", "Y", "Y", "Y", "Y", "Y", "Y"], "cartesian_positions_angstrom": [[0.779, 5.083, -14.067], [-2.775, 7.634, -12.679], [-0.092, 2.441, -11.29], [-3.377, 4.922, -10.326], [-0.277, 5.934, -10.686], [2.261, 4.061, -9.483], [1.076, 1.826, -8.521], [-0.023, 3.403, -8.595], [-3.179, 3.279, -8.493], [-1.559, 2.341, -8.523], [-1.779, 6.792, -8.306], [-0.023, 4.4, -7.018], [-1.587, 5.464, -6.936], [1.575, 5.405, -7.025], [-3.098, 4.351, -6.956], [-4.619, 5.443, -6.842], [-6.075, 4.301, -6.831], [-1.535, 6.518, -5.372], [-3.074, 3.251, -5.41], [1.524, 2.199, -5.366], [-3.081, 7.591, -5.335], [-1.523, 2.168, -5.422], [-0.007, 3.296, -5.441], [-3.079, 4.354, -3.848], [-1.539, 5.442, -3.848], [0.0, 0.0, -3.848], [-4.618, 5.442, -3.848], [0.0, 4.354, -3.848], [-1.539, 1.088, -3.848], [-1.539, 6.531, -2.309], [-3.079, 3.265, -2.309], [1.539, 2.177, -2.309], [-3.079, 7.619, -2.309], [-1.539, 2.177, -2.309], [0.0, 3.265, -2.309], [-3.079, 4.354, -0.77], [-1.539, 5.442, -0.77], [0.0, 0.0, -0.77], [-4.618, 5.442, -0.77], [0.0, 4.354, -0.77], [-1.539, 1.088, -0.77], [-1.539, 6.531, 0.77], [-3.079, 3.265, 0.77], [1.539, 2.177, 0.77], [-3.079, 7.619, 0.77], [-1.539, 2.177, 0.77], [0.0, 3.265, 0.77], [-3.079, 4.354, 2.309], [-1.539, 5.442, 2.309], [0.0, 0.0, 2.309], [-4.618, 5.442, 2.309], [0.0, 4.354, 2.309], [-1.539, 1.088, 2.309], [-1.539, 6.531, 3.848], [-3.079, 3.265, 3.848], [1.539, 2.177, 3.848], [-3.079, 7.619, 3.848], [-1.539, 2.177, 3.848], [0.0, 3.265, 3.848], [-3.077, 4.332, 5.4], [-1.538, 5.437, 5.379], [-0.004, 0.035, 5.374], [-4.593, 5.436, 5.377], [-0.01, 4.321, 5.417], [-1.57, 1.072, 5.412], [-0.025, 3.19, 6.85], [1.554, 2.222, 6.872], [-1.623, 6.552, 6.885], [-3.081, 7.708, 6.924], [-1.526, 2.1, 7.005], [-3.058, 3.262, 7.058], [-2.728, 4.831, 8.28], [-4.497, 5.596, 8.472], [-6.037, 4.452, 8.51], [-1.408, 1.196, 8.742], [0.118, 3.33, 9.133], [-0.29, 6.642, 9.578], [-1.961, 4.439, 9.922], [-3.71, 5.812, 10.772], [-0.873, 0.606, 11.374], [-1.235, 4.103, 12.191], [1.266, 2.313, 13.979], [-4.613, 3.206, 13.303], [-2.06, 1.41, 14.728], [-2.38, 4.897, 15.61], [0.149, 3.109, 17.212], [0.4, -0.334, 16.528], [-3.206, 2.219, 18.005], [2.615, 1.366, 18.994], [-0.893, 3.844, 20.419]]}, "structure_relaxed_in_r2scan": {"lattice_angstrom": [[3.079, 4.354, 0.0], [-6.157, 4.354, 0.0], [1.514, -0.186, 33.805]], "species": ["Y", "Y", "Y", "Y", "Y", "Y", "Si", "C", "C", "Si", "Si", "Si", "C", "C", "Si", "C", "Si", "Si", "C", "Si", "C", "Si", "C", "Si", "C", "Si", "C", "Si", "C", "Si", "C", "Si", "C", "Si", "C", "Si", "C", "Si", "C", "Si", "C", "Si", "C", "Si", "C", "Si", "C", "Si", "C", "Si", "C", "Si", "C", "Si", "C", "Si", "C", "Si", "C", "Si", "C", "Si", "C", "Si", "C", "C", "Si", "Si", "C", "Si", "C", "Si", "C", "Si", "C", "Y", "Y", "C", "Y", "Y", "Y", "Y", "Y", "Y", "Y", "Y", "Y", "Y", "Y", "Y"], "cartesian_positions_angstrom": [[0.761, 5.034, -13.898], [-2.699, 7.577, -12.772], [-0.112, 2.445, -11.215], [-3.41, 4.962, -10.354], [-0.316, 6.019, -10.622], [2.27, 4.047, -9.541], [1.073, 1.824, -8.535], [-0.021, 3.402, -8.605], [-3.193, 3.27, -8.519], [-1.56, 2.33, -8.522], [-1.814, 6.78, -8.302], [-0.019, 4.405, -7.022], [-1.591, 5.466, -6.928], [1.577, 5.422, -7.01], [-3.098, 4.344, -6.968], [-4.62, 5.447, -6.849], [-6.071, 4.313, -6.839], [-1.539, 6.514, -5.372], [-3.079, 3.252, -5.408], [1.528, 2.201, -5.372], [-3.081, 7.595, -5.336], [-1.524, 2.174, -5.418], [-0.005, 3.296, -5.435], [-3.079, 4.354, -3.848], [-1.539, 5.442, -3.848], [0.0, 0.0, -3.848], [-4.618, 5.442, -3.848], [0.0, 4.354, -3.848], [-1.539, 1.088, -3.848], [-1.539, 6.531, -2.309], [-3.079, 3.265, -2.309], [1.539, 2.177, -2.309], [-3.079, 7.619, -2.309], [-1.539, 2.177, -2.309], [0.0, 3.265, -2.309], [-3.079, 4.354, -0.77], [-1.539, 5.442, -0.77], [0.0, 0.0, -0.77], [-4.618, 5.442, -0.77], [0.0, 4.354, -0.77], [-1.539, 1.088, -0.77], [-1.539, 6.531, 0.77], [-3.079, 3.265, 0.77], [1.539, 2.177, 0.77], [-3.079, 7.619, 0.77], [-1.539, 2.177, 0.77], [0.0, 3.265, 0.77], [-3.079, 4.354, 2.309], [-1.539, 5.442, 2.309], [0.0, 0.0, 2.309], [-4.618, 5.442, 2.309], [0.0, 4.354, 2.309], [-1.539, 1.088, 2.309], [-1.539, 6.531, 3.848], [-3.079, 3.265, 3.848], [1.539, 2.177, 3.848], [-3.079, 7.619, 3.848], [-1.539, 2.177, 3.848], [0.0, 3.265, 3.848], [-3.074, 4.334, 5.398], [-1.536, 5.44, 5.378], [-0.009, 0.033, 5.377], [-4.593, 5.43, 5.375], [-0.006, 4.324, 5.413], [-1.568, 1.079, 5.411], [-0.019, 3.194, 6.853], [1.557, 2.206, 6.876], [-1.62, 6.564, 6.883], [-3.092, 7.7, 6.916], [-1.518, 2.106, 7.014], [-3.05, 3.268, 7.058], [-2.726, 4.83, 8.281], [-4.499, 5.576, 8.486], [-6.042, 4.411, 8.531], [-1.399, 1.207, 8.745], [0.18, 3.358, 9.114], [-0.248, 6.677, 9.618], [-1.917, 4.457, 9.924], [-3.636, 5.877, 10.764], [-0.766, 0.589, 11.34], [-1.209, 4.154, 12.192], [1.294, 2.353, 13.912], [-4.6, 3.277, 13.368], [-2.034, 1.45, 14.645], [-2.374, 4.933, 15.612], [0.177, 3.142, 17.127], [0.376, -0.264, 16.561], [-3.187, 2.241, 17.904], [2.586, 1.394, 18.936], [-0.933, 3.864, 20.3]]}}, {"contact_face": "(0001)", "contact_strains_percent": [-3.5, -5.5], "area_angstrom2": 53.6, "formula": "C48Si48Y30", "electron_barrier_eV": 0.86, "hole_barrier_eV": 1.36, "interface_energy_J_per_m2": 0.87, "k_mesh": [6, 4, 1], "largest_force_eV_per_angstrom": 0.091, "relaxation_settled": true, "thickest_mixed_layer_angstrom": 0.0, "contact_atoms": 30, "contact_atoms_over_3.6_angstrom_from_the_semiconductors": 20, "structure_from_the_learned_potential": {"lattice_angstrom": [[-6.157, 0.0, 0.0], [-3.079, -8.707, 0.0], [0.502, 3.93, 36.19]], "species": ["Y", "Y", "Y", "Y", "Y", "Y", "Y", "Y", "Y", "Y", "C", "C", "Si", "Si", "Si", "Si", "C", "C", "Si", "Si", "C", "C", "C", "C", "Si", "Si", "Si", "C", "Si", "C", "Si", "C", "Si", "C", "Si", "C", "Si", "C", "Si", "C", "Si", "C", "Si", "C", "Si", "C", "Si", "C", "Si", "C", "Si", "C", "Si", "C", "Si", "C", "Si", "C", "Si", "C", "Si", "C", "Si", "C", "Si", "C", "Si", "C", "Si", "C", "Si", "C", "Si", "C", "Si", "C", "Si", "C", "Si", "C", "Si", "C", "Si", "C", "Si", "C", "Si", "C", "Si", "C", "Si", "Si", "C", "C", "C", "C", "Si", "Si", "C", "C", "Si", "Si", "Si", "Si", "C", "C", "Y", "Y", "Y", "Y", "Y", "Y", "Y", "Y", "Y", "Y", "Y", "Y", "Y", "Y", "Y", "Y", "Y", "Y", "Y", "Y"], "cartesian_positions_angstrom": [[-2.018, -4.478, -13.71], [-8.157, -8.024, -13.703], [-5.12, -2.802, -13.657], [-2.062, -0.978, -13.65], [-5.146, -6.245, -13.618], [-3.055, -6.246, -10.874], [-3.064, -2.792, -10.75], [-6.159, -1.001, -10.72], [-6.141, -4.374, -10.452], [-6.155, -7.997, -10.401], [-3.08, -1.108, -8.564], [-3.081, -5.363, -8.559], [-4.662, -2.123, -8.414], [-1.495, -2.123, -8.411], [-4.6, -6.462, -8.413], [-7.716, -6.463, -8.408], [-6.157, -1.043, -8.41], [-6.16, -5.478, -8.407], [-3.079, -0.016, -6.995], [-3.079, -4.346, -6.986], [-4.627, -3.279, -6.925], [-4.615, -7.628, -6.925], [-1.532, -3.278, -6.922], [-7.701, -7.629, -6.923], [-3.079, -8.703, -6.924], [-6.158, -4.367, -6.926], [-7.695, -6.528, -5.387], [-6.157, -1.087, -5.377], [-4.62, -6.528, -5.388], [-3.079, -1.085, -5.412], [-4.618, -2.174, -5.388], [-6.157, -5.442, -5.378], [-1.539, -2.174, -5.387], [-3.079, -5.436, -5.413], [-6.157, -4.354, -3.848], [-7.696, -7.619, -3.848], [-3.079, -4.354, -3.848], [-4.618, -7.619, -3.848], [-3.079, 0.0, -3.848], [-4.618, -3.265, -3.848], [0.0, 0.0, -3.848], [-1.539, -3.265, -3.848], [-4.618, -2.177, -2.309], [-6.157, -5.442, -2.309], [-1.539, -2.177, -2.309], [-3.079, -5.442, -2.309], [-4.618, -6.531, -2.309], [-3.079, -1.088, -2.309], [-7.696, -6.531, -2.309], [-6.157, -1.088, -2.309], [-3.079, 0.0, -0.77], [-4.618, -3.265, -0.77], [0.0, 0.0, -0.77], [-1.539, -3.265, -0.77], [-3.079, -4.354, -0.77], [-4.618, -7.619, -0.77], [-6.157, -4.354, -0.77], [-7.696, -7.619, -0.77], [-4.618, -6.531, 0.77], [-3.079, -1.088, 0.77], [-7.696, -6.531, 0.77], [-6.157, -1.088, 0.77], [-1.539, -2.177, 0.77], [-3.079, -5.442, 0.77], [-4.618, -2.177, 0.77], [-6.157, -5.442, 0.77], [-3.079, -4.354, 2.309], [-4.618, -7.619, 2.309], [-6.157, -4.354, 2.309], [-7.696, -7.619, 2.309], [0.0, 0.0, 2.309], [-1.539, -3.265, 2.309], [-3.079, 0.0, 2.309], [-4.618, -3.265, 2.309], [-1.539, -2.177, 3.848], [-3.079, -5.442, 3.848], [-4.618, -2.177, 3.848], [-6.157, -5.442, 3.848], [-7.696, -6.531, 3.848], [-6.157, -1.088, 3.848], [-4.618, -6.531, 3.848], [-3.079, -1.088, 3.848], [0.001, 0.002, 5.387], [-1.539, -3.259, 5.413], [-3.078, 0.002, 5.387], [-4.618, -3.266, 5.377], [-6.156, -4.352, 5.388], [-7.696, -7.619, 5.376], [-3.079, -4.351, 5.387], [-4.618, -7.617, 5.411], [-4.618, -2.191, 6.926], [-7.697, -6.526, 6.922], [-3.076, -5.453, 6.921], [-3.087, -1.102, 6.923], [-6.161, -5.452, 6.924], [-6.149, -1.102, 6.923], [-1.54, -2.169, 6.986], [-4.619, -6.548, 6.994], [-4.616, -3.306, 8.406], [-7.697, -7.578, 8.406], [-3.057, -4.29, 8.407], [-6.176, -4.288, 8.413], [-6.198, -8.655, 8.412], [-9.192, -8.657, 8.414], [-1.538, -3.19, 8.556], [-4.616, -7.638, 8.564], [-4.621, -5.816, 10.394], [-4.628, -2.188, 10.446], [-7.696, -7.527, 10.715], [-1.549, -0.614, 10.748], [-1.557, -4.072, 10.872], [-5.617, -4.062, 13.605], [-5.625, -7.502, 13.643], [-5.646, -0.619, 13.649], [-2.61, -5.839, 13.703], [-2.592, -2.29, 13.71], [-7.688, -7.558, 16.605], [-4.614, -5.795, 16.612], [-1.527, -4.065, 16.608], [-4.618, -2.33, 16.609], [-1.529, -0.568, 16.623], [-5.657, -7.527, 19.57], [-2.575, -5.81, 19.576], [-5.651, -4.048, 19.576], [-2.58, -2.319, 19.579], [-5.643, -0.582, 19.575]]}, "structure_relaxed_in_r2scan": {"lattice_angstrom": [[-6.157, 0.0, 0.0], [-3.079, -8.707, 0.0], [0.483, 3.896, 36.03]], "species": ["Y", "Y", "Y", "Y", "Y", "Y", "Y", "Y", "Y", "Y", "C", "C", "Si", "Si", "Si", "Si", "C", "C", "Si", "Si", "C", "C", "C", "C", "Si", "Si", "Si", "C", "Si", "C", "Si", "C", "Si", "C", "Si", "C", "Si", "C", "Si", "C", "Si", "C", "Si", "C", "Si", "C", "Si", "C", "Si", "C", "Si", "C", "Si", "C", "Si", "C", "Si", "C", "Si", "C", "Si", "C", "Si", "C", "Si", "C", "Si", "C", "Si", "C", "Si", "C", "Si", "C", "Si", "C", "Si", "C", "Si", "C", "Si", "C", "Si", "C", "Si", "C", "Si", "C", "Si", "C", "Si", "Si", "C", "C", "C", "C", "Si", "Si", "C", "C", "Si", "Si", "Si", "Si", "C", "C", "Y", "Y", "Y", "Y", "Y", "Y", "Y", "Y", "Y", "Y", "Y", "Y", "Y", "Y", "Y", "Y", "Y", "Y", "Y", "Y"], "cartesian_positions_angstrom": [[-1.992, -4.345, -13.69], [-8.137, -7.9, -13.723], [-5.088, -2.63, -13.679], [-1.983, -0.825, -13.623], [-5.172, -6.083, -13.619], [-3.073, -6.03, -10.854], [-3.051, -2.571, -10.733], [-6.155, -0.676, -10.556], [-6.161, -4.134, -10.429], [-6.143, -7.798, -10.365], [-3.077, -1.077, -8.595], [-3.078, -5.344, -8.545], [-4.666, -2.111, -8.425], [-1.486, -2.111, -8.422], [-4.555, -6.492, -8.409], [-7.76, -6.501, -8.415], [-6.155, -1.031, -8.338], [-6.16, -5.551, -8.512], [-3.078, -0.01, -6.987], [-3.078, -4.34, -6.973], [-4.628, -3.283, -6.939], [-4.613, -7.62, -6.904], [-1.527, -3.283, -6.936], [-7.7, -7.62, -6.903], [-3.077, -8.684, -6.876], [-6.157, -4.394, -6.972], [-7.693, -6.524, -5.38], [-6.157, -1.091, -5.362], [-4.622, -6.524, -5.38], [-3.078, -1.094, -5.419], [-4.624, -2.183, -5.39], [-6.157, -5.437, -5.395], [-1.533, -2.183, -5.389], [-3.079, -5.434, -5.407], [-6.157, -4.354, -3.848], [-7.696, -7.619, -3.848], [-3.079, -4.354, -3.848], [-4.618, -7.619, -3.848], [-3.079, 0.0, -3.848], [-4.618, -3.265, -3.848], [0.0, 0.0, -3.848], [-1.539, -3.265, -3.848], [-4.618, -2.177, -2.309], [-6.157, -5.442, -2.309], [-1.539, -2.177, -2.309], [-3.079, -5.442, -2.309], [-4.618, -6.531, -2.309], [-3.079, -1.088, -2.309], [-7.696, -6.531, -2.309], [-6.157, -1.088, -2.309], [-3.079, 0.0, -0.77], [-4.618, -3.265, -0.77], [0.0, 0.0, -0.77], [-1.539, -3.265, -0.77], [-3.079, -4.354, -0.77], [-4.618, -7.619, -0.77], [-6.157, -4.354, -0.77], [-7.696, -7.619, -0.77], [-4.618, -6.531, 0.77], [-3.079, -1.088, 0.77], [-7.696, -6.531, 0.77], [-6.157, -1.088, 0.77], [-1.539, -2.177, 0.77], [-3.079, -5.442, 0.77], [-4.618, -2.177, 0.77], [-6.157, -5.442, 0.77], [-3.079, -4.354, 2.309], [-4.618, -7.619, 2.309], [-6.157, -4.354, 2.309], [-7.696, -7.619, 2.309], [0.0, 0.0, 2.309], [-1.539, -3.265, 2.309], [-3.079, 0.0, 2.309], [-4.618, -3.265, 2.309], [-1.539, -2.177, 3.848], [-3.079, -5.442, 3.848], [-4.618, -2.177, 3.848], [-6.157, -5.442, 3.848], [-7.696, -6.531, 3.848], [-6.157, -1.088, 3.848], [-4.618, -6.531, 3.848], [-3.079, -1.088, 3.848], [0.007, -0.007, 5.391], [-1.538, -3.258, 5.406], [-3.084, -0.007, 5.39], [-4.617, -3.261, 5.395], [-6.152, -4.348, 5.38], [-7.696, -7.622, 5.361], [-3.081, -4.348, 5.381], [-4.617, -7.626, 5.418], [-4.617, -2.22, 6.974], [-7.696, -6.509, 6.877], [-3.073, -5.445, 6.904], [-3.09, -1.108, 6.937], [-6.161, -5.446, 6.903], [-6.145, -1.108, 6.94], [-1.538, -2.165, 6.974], [-4.617, -6.544, 6.988], [-4.615, -3.376, 8.514], [-7.697, -7.565, 8.338], [-3.014, -4.323, 8.415], [-6.219, -4.319, 8.409], [-6.208, -8.644, 8.422], [-9.186, -8.645, 8.427], [-1.538, -3.169, 8.545], [-4.617, -7.612, 8.595], [-4.626, -5.63, 10.357], [-4.61, -1.965, 10.436], [-7.696, -7.209, 10.555], [-1.564, -0.402, 10.737], [-1.535, -3.854, 10.855], [-5.59, -3.898, 13.612], [-5.698, -7.35, 13.625], [-5.69, -0.439, 13.703], [-2.616, -5.686, 13.714], [-2.61, -2.134, 13.712], [-7.675, -7.436, 16.567], [-4.621, -5.672, 16.529], [-1.518, -3.924, 16.514], [-4.612, -2.203, 16.564], [-1.528, -0.44, 16.591], [-5.664, -7.4, 19.517], [-2.604, -5.689, 19.414], [-5.674, -3.934, 19.483], [-2.598, -2.212, 19.53], [-5.647, -0.455, 19.485]]}}], "run_times": ["structure search with the learned potential PET-MAD, 2 runs (90 to 126 atoms): 601 to 605 s each on 16 vCPUs (AMD EPYC).", "r²SCAN relaxation in our DFT code, 2 runs (90 to 126 atoms): 94 to 162 s each on 16 vCPUs (AMD EPYC).", "r²SCAN single point in our DFT code (90 atoms): 167 s on 16 vCPUs (AMD EPYC).", "r²SCAN single point in our DFT code (126 atoms): 104 s on 16 vCPUs (AMD EPYC)."]}